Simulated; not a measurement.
{"formula": "Co3O4", "space_group": "Fd-3m", "property": "the electronic and static permittivities, Born charges and optical vibrations at Γ", "method": {"name": "the dielectric response, starting from the crystal as relaxed in PBE+D3", "program": "our DFT code", "run_in": "PBE+D3", "as_run": ["Our DFT code calculated the response to a field and the vibrations at Γ by perturbation theory in PBE+D3, for the relaxed crystal, in its magnetic order. The k-mesh may be coarse for the vibrations. It wasn't refined further, since a small error in their forces would change the static permittivity by under 4%."], "by_quantity": ["birefringence: PBE+D3, of the electrons alone, at long wavelengths; in size", "refractive index: PBE+D3, of the electrons alone, at long wavelengths"], "in_general": "Perturbation theory gives the electronic permittivity and, except in most magnets, the Born charges. Where it can't take the ground state's functional, another stands in. Harmonic vibrations give the ions' part. Against measurements, r²SCAN's electronic permittivity was typically 5% off (HSE06's 2%), at worst 31% high or 66% low, and the top frequency 3%. Across 120 crystals, r²SCAN's static permittivity was typically 4% off below 20, and 21% above. Our DFT code gives the electrons' response and force constants. A repeat uses VASP. Our own scripts take slopes where runs give only forces or Berry phases, impose symmetry and sum rules, find the modes, and apply Gonze and Lee's formulas.", "caveats": ["In our tests r²SCAN's ε∞ was 7% above measurement in GaAs, but 29% in Cu₂O, whose band edge has d states."]}, "caution": "Some of these results are doubtful; see the notes after them.", "values": {"electronic_permittivity": 26.65, "static_permittivity": 31.8, "refractive_index": 5.163, "birefringence": 0, "lowest_optical_vibration_at_Γ_in_cm⁻¹": 184, "highest_vibration_at_Γ_without_the_longitudinal_shift_in_cm⁻¹": 633, "highest_vibration_at_Γ_with_the_longitudinal_shift_in_cm⁻¹": 633}, "structure": {"origin_choice": 2, "cell": {"a": 8.057}, "sites": [["Co", "8a", 0.125, 0.125, 0.125], ["Co", "16d", 0.5, 0.5, 0.5], ["O", "32e", 0.2626, 0.2626, 0.2626]], "relaxed_in": "PBE+D3", "starting_structure": "a measured one from the Crystallography Open Database"}, "notes_on_the_results": {"notes": ["Our DFT code calculated the response to a field and the vibrations at Γ by perturbation theory in PBE+D3, for the relaxed crystal, in its magnetic order. The k-mesh may be coarse for the vibrations. It wasn't refined further, since a small error in their forces would change the static permittivity by under 4%.", "Electronic permittivity ε∞, with the ions held: 26.65. Well below the gap and above the vibrations, the mean gives a refractive index of 5.163. In PBE+D3, whose gaps are usually too narrow, the least direct gap is only 0.34 eV, so the index and the figures that follow from it may be too large. In our tests r²SCAN's ε∞ was 7% above measurement in GaAs, but 29% in Cu₂O, whose band edge has d states.", "Born charges in e, as means over directions: Co1 +2.72, Co2 +2.77 (principal values +2.40, +2.40 and +3.52), O −2.07 (principal values −2.19, −2.19 and −1.82).", "Static permittivity, with the ions free and the cell held: 31.8. Of the 5.13 that the ions add to the mean, 3.53 comes from the vibration at 531 cm⁻¹ (kinetic energy 66% O and 34% Co) and 1.46 from that at 214 cm⁻¹ (87% Co and 13% O). The polar vibrations' mean frequency, weighted by what each adds and taken over inverse squares, is 338 cm⁻¹.", "Optical vibrations at Γ, without the longitudinal shift, in cm⁻¹: 184 (×3), 214* (×3), 226 (×3), 341 (×2), 368* (×3), 428 (×3), 450, 457 (×2), 492 (×3), 495 (×3), 517 (×2), 531* (×3), 576 (×3), 601* (×3), 632, 633. Those marked * are infrared-active. The lowest one's kinetic energy is 92% Co, and the highest one's 100% O. With the field that a long polar wave brings, the polar vibrations reach 604 cm⁻¹ at most, so the highest frequency is still the 633 of one that isn't polar."], "on_the_method": {"caveats": ["In PBE+D3, whose gaps are usually too narrow, the least direct gap is only 0.34 eV, so the index and the figures that follow from it may be too large.", "D3's coefficients change steeply with this crystal's size, which may have given it a false cell, energy, modulus or magnetic order."]}}, "run_times": {"this_calculation": ["Our DFT code, PBE+D3 DFPT Γ-point phonons, permittivity and Born charges with their ground state (14 atoms, 7×7×7 k-mesh, 12×12×12 k-mesh for the field's response in a reduced basis, spin-polarised): 8.0 min on 16 vCPUs (Intel Xeon)."]}}